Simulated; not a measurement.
{"formula": "UReB3", "space_group": "P6_3/mmc", "property": "magnetic ground state among collinear orders", "method": {"name": "r²SCAN", "program": "dft", "known_error": "On compounds of Ce, Yb and the actinides in our tests, it told rightly whether a magnet has a net moment or is an antiferromagnet in 29 of 41, and gave moments to 30 of 43 that have no magnetic order."}, "notes": ["The moments are spins alone, and a site's is that within a sphere whose radius is about 0.4 of its atom's shortest bond.", "The values with spin–orbit coupling rest on a further run, with no atom moved and the spins started along c. All the others leave it out.", "A partly filled 5f shell has several states in r²SCAN, and a calculation can end in one that is up to 0.1 eV per atom above the lowest, with another gap and another ranking of the magnetic orders. In our tests, r²SCAN's volumes for metals with moments on uranium ran from 4% too small to 7% too large.", "The moments on uranium are the spins alone, without the orbital moment, which opposes the spin and is usually as large or larger. The real moments on uranium, and their order, may be quite different, and in many such metals they vanish.", "DFT can miss strong correlation in the 5f bands of uranium, so the real states at the Fermi level may be quite different."], "caution": "Some of these results are doubtful; see the notes after them.", "structure": {"cell": {"a": 5.068, "c": 5.099}, "sites": [["U", "2c", "1/3", "2/3", 0.25], ["Re", "2a", 0, 0, 0], ["B", "6h", 0.7801, 0.5602, 0.25]], "relaxed_in": "r²SCAN", "starting_structure": "a measured one from the Crystallography Open Database"}, "values": {"magnetic_order": "antiferromagnetic", "kind_of_order_is_decided_in_this_method": false, "net_moment_μB_per_formula_unit": 0.0, "site_moments_μB": {"U": [0.53, -0.53]}, "with_spin_orbit": {"sizes_of_spin_moments_μB": {"U": 0.06}}, "without_it_on_the_same_k_points": {"sizes_of_spin_moments_μB": {"U": 0.51}}, "list_of_orders": [{"order": "the ground state's order (spins opposed in 1/3 of the U–U pairs at 3.88 Å)", "energy_meV_per_magnetic_atom": -0.2}, {"order": "parallel spins (0.3 μB on U)", "energy_meV_per_magnetic_atom": 0}, {"order": "no moments", "energy_meV_per_magnetic_atom": 4.2}]}, "ground_state": {"method": "r²SCAN", "program": "dft", "energy_above_hull_meV_per_atom": 0}, "notes_on_the_results": {"notes": ["By their coarse meshes of k-points, the list's energies can be several meV off.", "The magnetic order is undecided, since the lowest states are too close to rank with confidence. The values are for one of them. Spins are opposed in 1/3 of the U–U pairs at 3.88 Å and in 2/3 at 5.07 Å. The spins form (100) layers 1.5 to 2.9 Å apart, two up and two down. DFT often gives a metal weak moments that the real one lacks, so this one's may not be real.", "This is the lowest state found from seven collinear starts. The list's distances and energies, per U, are from rougher runs with fewer k-points, on the structure relaxed from parallel spins. With the two compared states relaxed and with the full k-points, this state lies 0.7 meV per U below parallel spins.", "Spin–orbit coupling takes the ground state's density of states at the Fermi level from 0.47 to 0.75 per eV per atom. So large a change may come from a sharp peak, and is then unreliable."]}}